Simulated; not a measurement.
{"formula": "Ag2Au9Ga", "space_group": "P4/mmm", "property": "electric field gradients and quadrupole couplings", "method": {"name": "r²SCAN", "program": "dft", "known_error": "These runs use's own PAW data, which differ from the ground state's."}, "notes": ["The gradients are for atoms at rest. Vzz is the tensor's principal value of largest size. A coupling is the size of eQVzz/h, for the isotope's tabulated quadrupole moment Q (Stone, IAEA, INDC(NDS)-0833, 2021). A site's number counts its element's sites in the structure's order.", "Spin–orbit coupling is left out, which can move the gradients at and beside Au. In our tests it moved some heavy elements' by next to nothing, and Bi's in Bi₂Se₃ by over half."], "caution": "Some of these results are doubtful; see the notes after them.", "structure": {"cell": {"a": 4.136, "c": 12.149}, "sites": [["Ag", "2g", 0, 0, 0.3326], ["Au", "1c", 0.5, 0.5, 0], ["Au", "2e", 0, 0.5, 0.5], ["Au", "2h", 0.5, 0.5, 0.3325], ["Au", "4i", 0, 0.5, 0.1633], ["Ga", "1a", 0, 0, 0]], "relaxed_in": "r²SCAN", "starting_structure": "a calculated one from the Alexandria database"}, "values": {"sites": {"Ag": {"Vzz_1e21_V_per_m2": null}, "Au1": {"Vzz_1e21_V_per_m2": -11.0, "asymmetry": 0.0, "Vzz_axis": "along c", "isotope": "197Au", "quadrupole_coupling_size_MHz": 146, "highest_NQR_line_MHz": 72.9}, "Au2": {"Vzz_1e21_V_per_m2": -4.51, "asymmetry": 0.24, "Vzz_axis": "at right angles to c", "isotope": "197Au", "quadrupole_coupling_size_MHz": 59.7, "highest_NQR_line_MHz": 30.1}, "Au3": {"Vzz_1e21_V_per_m2": -2.79, "asymmetry": 0.0, "Vzz_axis": "along c", "isotope": "197Au", "quadrupole_coupling_size_MHz": 36.9, "highest_NQR_line_MHz": 18.4}, "Au4": {"Vzz_1e21_V_per_m2": -7.07, "asymmetry": 0.18, "Vzz_axis": "at right angles to c", "isotope": "197Au", "quadrupole_coupling_size_MHz": 93.5, "highest_NQR_line_MHz": 47.0}, "Ga": {"Vzz_1e21_V_per_m2": -0.49, "asymmetry": 0.0, "isotope": "69Ga", "quadrupole_coupling_size_MHz": 2.03, "highest_NQR_line_MHz": 1.02}}}, "ground_state": {"method": "r²SCAN", "program": "dft", "energy_above_hull_meV_per_atom": 31, "magnetic_order": "none"}, "notes_on_the_results": {"notes": ["In 10²¹ V/m², Vzz comes out as +0.44 (asymmetry 0.00) at Ag. That isn't given as a value, since it changes much with the k-points.", "At Au2, a coarser mesh of k-points changes the gradient by 8%.", "At Au3, a coarser mesh of k-points changes the gradient by 11%.", "At Au4, a coarser mesh of k-points changes the gradient by 6%.", "By Löwdin's projections in the DFT code, Au1's d orbitals hold 9.71 electrons, and dxy + dx²−y² − (dxz + dyz)/2 − dz² is −0.03, with z along the axis of Vzz; Au2's d orbitals hold 9.78 electrons, and dxy + dx²−y² − (dxz + dyz)/2 − dz² is +0.01, with z along the axis of Vzz; Au4's d orbitals hold 9.74 electrons, and dxy + dx²−y² − (dxz + dyz)/2 − dz² is −0.01, with z along the axis of Vzz. These counts move charge from anions to cations, so they compare only between sites with like neighbours, and to about 0.03 electron. A positive imbalance makes Vzz more positive, but uneven p orbitals, which aren't counted, often outweigh it.", "The gradient at Au1, Au2, Au3 and Au4 is less sure than the known error says. Those of linear gold(I) were 11 to 38% too small, and those of square-planar gold(III) up to 1.9 mm/s off, most of all where the measured one is near zero.", "At Ga, a coarser mesh of k-points may change the gradient by up to a quarter, or by 0.04 × 10²¹ V/m² where it is small."]}, "run_times": {"this_property": ["r²SCAN single point with electric field gradients (12 atoms, 968 k-points): 1.8 min on 4 vCPUs (Intel Xeon).", "r²SCAN single point with electric field gradients on a coarser k-mesh as a check (12 atoms, 432 k-points): 23 s on 4 vCPUs (Intel Xeon).", "r²SCAN single point (12 atoms, 432 k-points): 36 s on 4 vCPUs (AMD EPYC).", "Together these used 11 vCPU-minutes."]}}